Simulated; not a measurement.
{"formula": "TiW3N4", "space_group": "Pm-3m", "property": "surface energy and work function", "of": {"face": "(1 1 1)", "terminations": ["N (out of 4 N), with TiW3 at 1.24 Å beneath it as cut", "3 N (out of 4 N), with TiW3 at 1.24 Å beneath it as cut"]}, "method": {"name": "r²SCAN on a slab", "program": "dft", "known_error": "In our r²SCAN tests, work functions were 0.2 eV too low on average and up to 0.7 (37 faces of 16 crystals), and five elements' mean surface energies within 21% of measurement; compounds' are untested."}, "notes": ["The surface stress is rough: in our test on one face of a metal, it went from 0.8 to 1.9 N/m with the mesh and the thickness.", "The cut shares one plane's atoms unevenly between the two sides, and a face that ends in a whole plane can have very different values.", "The cut breaks 28.0 W–N (2.15 Å), 18.7 Ti–W (3.04 Å), 18.7 W–W (3.04 Å) and 9.3 Ti–N (2.15 Å) bonds per nm², for the two new faces together.", "The slab's two sides differ, so its energy and stress are their means, and any pair of numbers is in the order of the terminations.", "The slab is bare and stoichiometric. A learned potential (PET-OMat) chose its cut and starting positions, from which r²SCAN relaxed it, with its middle held. A reconstruction may have been missed, and no other thickness was tried.", "The values leave out spin–orbit coupling."], "caution": "Some of these results are doubtful; see the notes after them.", "values": {"mean_surface_energy_J_per_m2": null, "work_function_eV": [5.13, 4.42], "mean_tensile_surface_stress_averaged_over_directions_N_per_m": 3.7, "outer_atoms_move_out_from_slab_middle_A": [{"N": -0.16}, {"N": {"least": -0.48, "greatest": 0.0}}]}, "structure": {"cell": {"a": 4.305}, "sites": [["Ti", "1a", 0, 0, 0], ["W", "3c", 0, 0.5, 0.5], ["N", "1b", 0.5, 0.5, 0.5], ["N", "3d", 0.5, 0, 0]], "relaxed_in": "r²SCAN", "starting_structure": "an ordered model of a disordered alloy, made by putting other elements into a structure from the Materials Project or the Crystallography Open Database and relaxing it with the learned potential PET-OMat", "slab": {"atoms": 40, "thickness_A": 12.4, "surface_cell": {"a": 6.09, "b": 6.09, "gamma": 60.0}}}, "ground_state": {"method": "r²SCAN", "program": "dft", "energy_above_hull_meV_per_atom": 534, "magnetic_order": "none"}, "notes_on_the_results": {"notes": ["Relaxed in a learned potential, the crystal would itself distort in this face's cell. That may have lowered the surface energy by up to 1.27 J/m², so it isn't given as a value. The slab's free planes may have distorted too, so its other values are less sure.", "Relaxing moves W atoms by up to 1.1 Å, so the values are of a face that has rearranged, and may no longer end as it was cut.", "The atoms of so soft a crystal can stay where the learned potential left them, with forces under the limit, so the outer atoms' moves are unsure."]}, "run_times": {"this_property": ["The learned potential PET-OMat, first guess at the structure, which DFT may not use (8 atoms): 10 s on 4 vCPUs (Intel Xeon).", "The learned potential PET-OMat, screening and relaxations of candidate slabs, 3 runs (at most 112 atoms): from 56 s (1 face) to 2.8 min (7 faces) on 16 vCPUs (AMD EPYC), summing to 4.7 min.", "r²SCAN relaxation in a fixed cell, 4 runs (cell with vacuum): from 20 s (24 atoms, 81 k-points, 9 steps) to 4.9 min (64 atoms, 27 k-points, 20 steps) on 16 vCPUs (AMD EPYC), summing to 9.2 min.", "r²SCAN single point, 4 runs (cell with vacuum): from 12 s (24 atoms, 169 k-points) to 99 s (64 atoms, 52 k-points) on 16 vCPUs (AMD EPYC), summing to 4.0 min.", "r²SCAN single point, 3 runs (8 atoms): from 14 s (2,187 k-points) to 35 s (2,496 k-points) on 4 vCPUs (AMD EPYC), summing to 65 s.", "Together these used 4.9 vCPU-hours.", "These runs were for 4 cuts of its faces together."]}}